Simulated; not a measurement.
{"formula": "DyCrTeO6", "space_group": "P-31c", "property": "altermagnetism and spin splitting", "method": {"name": "r²SCAN+U (U = 1 eV on Cr)", "program": "our DFT code", "known_error": "Its classing of a given order agreed with a second analysis for all 137 antiferromagnets in our tests, so it is as sure as the calculated order and structure."}, "notes": ["These values belong to the calculated collinear order, which may well not be the real one, and another order would have others.", "The class leaves out the moments of the 4f electrons that are held in the core, and so holds only while those have no order of their own.", "The values leave out spin–orbit coupling.", "The remaining notes are on the crystal's structure and ground state.", "Dy is calculated as trivalent, with its 4f electrons held in the core, so their moment and levels are left out. Its PAW file is pslibrary's, regenerated with an added f projector that was set by agreement with VASP.", "In our tests on oxides, the gap in r²SCAN with a U missed measured ones by 0.5 eV on average, and was about as often too wide as too narrow.", "The ground state's values with spin–orbit coupling are our DFT code's without it, plus the changes that VASP finds in r²SCAN+U, since our DFT code can't add it with our PAW files that hold 4f electrons in the core.", "r²SCAN+U can choose the wrong magnetic order, or give one to a crystal that really has none."], "caution": "The crystal's structure or ground state is in some doubt; see the notes after the results.", "structure": {"cell": {"a": 5.119, "c": 9.716}, "sites": [["Dy", "2b", 0, 0, 0], ["Cr", "2c", "1/3", "2/3", 0.25], ["Te", "2d", "2/3", "1/3", 0.25], ["O", "12i", 0.009, 0.3653, 0.6401]], "relaxed_in": "r²SCAN+U (U = 1 eV on Cr)", "starting_structure": "a calculated one from the Materials Project"}, "values": {"is_altermagnet_without_4f_moments": false, "largest_spin_moment_within_a_sphere_without_4f_moments_μB": 2.42}, "ground_state": {"method": "r²SCAN+U", "program": "our DFT code", "energy_above_hull_meV_per_atom": 0, "magnetic_order_without_4f_moments": "antiferromagnetic"}, "notes_on_the_results": {"notes": ["In the calculated order, spins are opposed in 2/3 of the Cr–Cr pairs at 5.12 Å and in 1/3 at 5.69 Å. The real crystal's pattern can be another.", "It isn't an altermagnet, since a translation takes one spin's atoms to the other's, which makes the two spins' bands the same at every k-point. None of the orders that were searched is one.", "The remaining notes are on the crystal's structure and ground state.", "Learned potentials relaxed some other structures of this formula and put them higher, and DFT didn't calculate them, so one may still be lower."]}}